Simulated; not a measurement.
{"formula": "FeNi2ZnN", "space_group": "P4/mmm", "property": "electric field gradients and quadrupole couplings", "method": {"name": "r²SCAN", "program": "our DFT code", "known_error": "In our tests on 74 crystals, none a known magnet or with a U, 83 quadrupole couplings lay typically 10% from the measured ones, but small ones can be far off, and in four salts with nearly degenerate d orbitals Fe's Mössbauer splittings were mostly 1.6 to 3 times too large."}, "notes": ["The gradients are for atoms at rest. Vzz is the tensor's principal value of largest size. A coupling is the size of eQVzz/h, for the isotope's tabulated quadrupole moment Q (Stone, IAEA, INDC(NDS)-0833, 2021).", "The gradient at Ni is less sure than the known error says. In our repeats of gradients over 0.3 × 10²¹ V/m² that passed our other checks, our DFT code's and VASP's sizes differed by over a quarter at 17 of 48 sites of Ni and 12 of 44 of Ir, against 4% of all others.", "The gradients are those of the magnetic state, whose order, uneven filling of the orbitals or slight distortion can give a site a gradient or an asymmetry that the structure's symmetry forbids. Where it makes a site's atoms differ, the largest is given. An NQR line leaves out the hyperfine field of that order, which would split it.", "The remaining notes are on the crystal's structure and ground state.", "r²SCAN can give a metal moments that are too large, or that the real one lacks, and can choose the wrong order."], "caution": "Some of these results are doubtful; see the notes after them.", "values": {"sites": {"Fe": {"Vzz_1e21_V_per_m2": -3.3, "asymmetry": 0.0}, "Ni": {"Vzz_1e21_V_per_m2": -3.12, "asymmetry": 0.12, "isotope": "61Ni", "quadrupole_coupling_size_MHz": 12.2, "highest_NQR_line_MHz": 6.13}, "Zn": {"Vzz_1e21_V_per_m2": 1.29, "asymmetry": 0.0, "isotope": "67Zn", "quadrupole_coupling_size_MHz": 3.81, "highest_NQR_line_MHz": 1.14}, "N": {"Vzz_1e21_V_per_m2": -1.15, "asymmetry": 0.0, "Vzz_axis": "along c (towards a neighbouring Fe)", "isotope": "14N", "quadrupole_coupling_size_MHz": 0.568, "highest_NQR_line_MHz": 0.426}}}, "structure": {"cell": {"a": 3.76, "c": 3.751}, "sites": [["Fe", "1a", 0, 0, 0], ["Ni", "2e", 0, 0.5, 0.5], ["Zn", "1c", 0.5, 0.5, 0], ["N", "1b", 0, 0, 0.5]], "relaxed_in": "r²SCAN", "starting_structure": "a calculated one from the Alexandria database"}, "ground_state": {"method": "r²SCAN", "program": "our DFT code", "energy_above_hull_meV_per_atom": 21, "magnetic_order": "antiferromagnetic"}, "notes_on_the_results": {"notes": ["By Löwdin's projections, N's p orbital along the axis of Vzz holds 1.49 electrons, and the two across it 1.47 each on average. These counts move charge from anions to cations, so they compare only between sites with like neighbours, and to about 0.03 electron. In our tests an imbalance of under 0.2 electron followed the gradient poorly.", "At Fe, Ni and Zn, a coarser mesh of k-points may change the gradient by up to a quarter, or by 0.04 × 10²¹ V/m² where it is small."]}, "run_times": {"this_property": ["Our DFT code, r²SCAN single point with electric field gradients, 2 runs (10 atoms, spin-polarised): 24 s (1,728 k-points) and 27 s (3,872 k-points) on 16 vCPUs (AMD EPYC).", "Our DFT code, r²SCAN single point (10 atoms, 800 k-points, spin-polarised): 34 s on 4 vCPUs (AMD EPYC).", "Together these used 16 vCPU-minutes."]}}